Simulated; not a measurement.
{"formula": "RbBe2PH2", "space_group": "Cmcm", "property": "Bader charges", "method": {"name": "r²SCAN, with Bader's analysis of the density", "program": "our DFT code", "known_error": "In our tests on over 100 crystals, our DFT code's and VASP's mean charges of an element differed by 0.01 e in the median, and by about 0.3 e at most, in perchlorates, where our DFT code's match a calculation with all the electrons."}, "notes": ["A Bader charge is not an oxidation state: in a salt it's usually smaller, and in an alloy it also counts how the atoms share the space.", "Our own script averages the atoms' charges, and gives any maximum of the density on a bond between two like atoms of a non-metal or metalloid to those atoms.", "The remaining notes are on the crystal's structure and ground state.", "The gap in r²SCAN is typically 20 to 30% too narrow, by our tests."], "structure": {"cell": {"a": 7.124, "b": 12.525, "c": 4.364}, "sites": [["Rb", "4c", 0, 0.1759, 0.25], ["Be", "8e", 0.3395, 0, 0], ["P", "4c", 0, 0.6181, 0.25], ["H", "8g", 0.214, 0.9551, 0.25]], "relaxed_in": "r²SCAN", "starting_structure": "a calculated one from the Alexandria database"}, "values": {"mean_charges_e": {"Rb": 0.81, "Be": 1.63, "P": -2.32, "H": -0.87}, "mean_basin_volumes_Å3": {"Rb": 29.0, "Be": 2.1, "P": 38.4, "H": 12.9}}, "ground_state": {"method": "r²SCAN", "program": "our DFT code", "energy_above_hull_meV_per_atom": 0, "magnetic_order": "none"}, "run_times": {"this_property": ["Our DFT code, r²SCAN single point with Bader charges (12 atoms, 192 k-points): 19 s on 4 vCPUs (Intel Xeon)."]}}